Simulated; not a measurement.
{"material": "amorphous As₂₇Ge₂₂Te₅₁", "nominal_atomic_percent": {"As": 27.0, "Ge": 22.0, "Te": 51.0}, "how_its_cells_were_made": "A learned potential (a NEP) cooled 6 melts of about 99 atoms (starting temperature 1200 K) at 0.7 K/ps, under 0.3 GPa, and another, PET-MAD, annealed them. VASP, in r²SCAN+rVV10 without spin, then relaxed each glass's atoms and volume at 0 K. The melts were cooled under a load, which was chosen to bring six trial glasses near their measured densities. So fast a quench leaves more disorder than a real glass has, and the composition may really crystallise or unmix.", "cells": 6, "density": {"method": "The volume that VASP's r²SCAN+rVV10 gave after the learned potential's quench.", "known_error": "It was about 4% under the measured density in 32 chalcogenide glasses and films.", "g_per_cm3": 5.32}, "thermal_conductivity": {"method": "Calculated by the harmonic theory of Allen and Feldman, in r²SCAN+rVV10 without spin, by our plane-wave PAW DFT code. That relaxed each cell's atoms again at its volume, to 0.003 eV/Å, and found its force constants by perturbation theory, at 300 eV and Γ. They were interpolated to 4×4×4 wavevectors, with the long-ranged forces of the Born charges. Those forces are left out in cells 2, 3, 5 and 6, where the filled and empty levels at that k-point, which may be a defect's, lie within 0.5 eV, and the levels there are smeared by 0.05 eV. A mode's diffusivity sums its couplings to the others by the heat flux, and we gave that sum's delta function a Gaussian's standard deviation of 0.32 to 0.33 meV, which is four spacings of the lower half of the modes. The modes have Bose–Einstein statistics, and the structure is frozen at every temperature. Anharmonicity, the long free paths of sound waves, any electrons' heat and a film's interfaces are left out.", "known_error": "It usually reads low, and it failed its check on changes. For about 35 chalcogenide glasses and films at room temperature, it gave a median of about 0.75 of the measured value, and 0.6 to 1.15 for eight in ten. Most bulk selenides read about 0.7, as did Ge₂Sb₂Te₅, the best-measured film, while one laboratory's films and two Te-rich glasses mostly read high. It followed the changes among bulk Ge–Ga–Se glasses, but among like tellurides it did worse than assuming none. Other temperatures are unchecked, and many such glasses soften or crystallise below 600 K.", "numerical_tests": "In tests on about ten chalcogenide cells, another k-point moved the value at 300 K by up to 4%, and the recommended 500 eV by about 1% at most. Leaving out the Born charges' forces lowered it by 2 to 6%. VASP's force constants, with our own sum, gave 7% more in one cell. Twice the atoms moved GeSe₂'s by −1 ± 3%.", "at_300_k_w_per_m_k": 0.139, "its_standard_error_over_the_cells": 0.002, "by_cell_at_300_k_w_per_m_k": {"1": 0.139, "2": 0.137, "3": 0.135, "4": 0.137, "5": 0.143, "6": 0.146}, "thermal_diffusivity_at_300_k_mm2_per_s": 0.11, "by_temperature_w_per_m_k": {"100 K": 0.13, "150 K": 0.136, "200 K": 0.138, "250 K": 0.139, "300 K": 0.139, "400 K": 0.14, "500 K": 0.14, "600 K": 0.14}}, "minimum_thermal_conductivity": {"method": "Cahill and Pohl's formula, for comparison, with the speeds of sound from Voigt's averages of VASP's r²SCAN+rVV10 elastic constants. For those a learned potential proposed how the ions follow a strain.", "known_error": "It reads high. For about 35 chalcogenides, the value at 300 K was a median 1.3 times the measured one, and 1.1 to 2.1 for eight in ten. Such cells' Young's moduli average about 14% under the measured ones, so the speeds are probably a little low.", "longitudinal_and_transverse_speeds_km_per_s": [2.4, 1.32], "at_300_k_w_per_m_k": 0.28, "at_high_temperature_w_per_m_k": 0.28}, "thermodynamics": {"method": "Our harmonic sums over the same r²SCAN+rVV10 modes of our DFT code, at constant volume.", "known_error": "They weren't checked against measurements. They leave out anharmonicity, expansion, the glass transition and the configurational entropy.", "heat_capacity_j_per_g_k": {"100 K": 0.187, "150 K": 0.215, "200 K": 0.227, "250 K": 0.234, "300 K": 0.237, "400 K": 0.241, "500 K": 0.243, "600 K": 0.244}, "vibrational_entropy_at_300_k_j_per_k_and_mole_of_atoms": 44.7, "zero_point_energy_mev_per_atom": 22.4}, "vibrations": {"method": "Our sums over the same harmonic r²SCAN+rVV10 modes and Allen–Feldman diffusivities of our DFT code, with the cells pooled. A participation ratio is 1 where all atoms share a mode's energy equally.", "known_error": "They weren't checked against measurements. In four cells of various glasses, VASP's wavenumbers agreed within about 5 cm⁻¹ (root mean square). So small a cell describes the lowest band poorly, and overstates a localised mode's participation ratio.", "columns": ["per cent of the modes", "their mean diffusivity in mm²/s", "per cent of the conductivity at 300 K", "their mean participation ratio at Γ", "per cent of the infrared intensity at Γ, by the Born charges of cells 1 and 4"], "by_wavenumber_per_cm": {"0 to 20": [2.4, 0.501, 11.2, 0.35, 1.2], "20 to 40": [10.2, 0.282, 27.1, 0.42, 3.7], "40 to 60": [13.8, 0.2, 25.8, 0.43, 6.8], "60 to 80": [14.2, 0.141, 18.7, 0.44, 7.9], "80 to 100": [10.1, 0.09, 8.4, 0.38, 6.1], "100 to 120": [5.2, 0.04, 1.9, 0.22, 7.8], "120 to 140": [5.0, 0.024, 1.1, 0.14, 7.2], "140 to 160": [4.9, 0.02, 0.9, 0.11, 11.8], "160 to 180": [5.7, 0.015, 0.8, 0.09, 12.1], "180 to 200": [7.6, 0.017, 1.1, 0.11, 11.7], "200 to 220": [8.8, 0.023, 1.7, 0.14, 11.3], "220 to 240": [7.2, 0.017, 1.0, 0.11, 7.7], "240 to 260": [4.3, 0.008, 0.3, 0.06, 3.7], "260 to 280": [0.6, 0.001, 0.0, 0.03, 0.8], "280 to 300": [0.1, 0.0, 0.0, 0.03, 0.2]}}, "run_times": ["r²SCAN+rVV10 relaxation, perturbation theory with a field and Allen–Feldman sums in our DFT code, 2 runs (96 to 98 atoms): 1,124 to 1,163 s each on 16 vCPUs (AMD EPYC).", "r²SCAN+rVV10 relaxation, perturbation theory and Allen–Feldman sums in our DFT code, 4 runs (98 to 102 atoms): 960 to 2,784 s each on 16 vCPUs (AMD EPYC)."]}